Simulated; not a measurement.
{"formula": "Y2Mo2Ge2C", "space_group": "C2/m", "property": "relaxed structure and formation energy", "method": {"name": "r²SCAN", "program": "dft", "known_error": "On alloys and other crystals with few anions or none in our tests, it missed measured formation enthalpies by 0.05 eV per atom and volumes by 1.5% on average. Its competing phases and elements may have used any of our builds. Put on one zero, their energies agreed within 0.13 meV per atom in nine of ten, but about one magnetic run in fifty ended in another state."}, "notes": ["A learned potential took the relaxation's first steps, and DFT finished it. No distortion of lower symmetry was looked for, except any that an order of spins or orbitals brings, so the crystal may be unstable against one.", "The hull is built from a list of measured and predicted phases of these elements, in the same method. Most of those were relaxed by a learned potential and then loosely by DFT, which in a few left the potential's cell as it was.", "In our tests the cohesive energies of 22 transition metals missed by 0.4 eV per atom on average, and a compound carries its elements' errors in proportion.", "The states at the Fermi level are averaged over about 0.1 eV.", "The formation energy is relative to hcp Y (ferromagnetic in r²SCAN, unlike the real metal; the moments lower that metal by about 40 meV per Y atom), bcc Mo, diamond Ge and graphite.", "Our list of phases has no other structure of this formula, so none was compared."], "structure": {"cell": {"a": 11.086, "b": 3.843, "c": 7.174, "beta": 124.09}, "sites": [["Y", "4i", 0.4289, 0, 0.7096], ["Mo", "4i", 0.2041, 0, 0.078], ["Ge", "4i", 0.1375, 0, 0.6604], ["C", "2a", 0, 0, 0]], "relaxed_in": "r²SCAN", "before_relaxation": {"source": "a calculated one from the Alexandria database", "space_group": "C2/m", "cell": {"a": 11.167, "b": 3.849, "c": 7.203, "beta": 124.03}, "sites": [["Y", "4i", 0.4295, 0, 0.7106], ["Mo", "4i", 0.2033, 0, 0.0782], ["Ge", "4i", 0.1378, 0, 0.6603], ["C", "2a", 0, 0, 0]]}}, "values": {"formation_energy_eV_per_atom": -0.638, "energy_above_hull_meV_per_atom": 0, "cohesive_energy_eV_per_atom": 5.62, "band_gap_eV": 0.0, "states_at_fermi_level_per_eV_per_atom": 0.25, "unenhanced_sommerfeld_coefficient_mJ_per_K2_per_mol_of_atoms": 0.58, "density_g_per_cm3": 6.91, "volume_Å3_per_atom": 18.08, "magnetic_order": "none", "dimensions_of_bonding": 3, "is_polar": false, "nearest_neighbours_Å": {"Mo–C": 2.0, "Mo–Ge": 2.57, "Y–C": 2.61}, "neighbours": {"Y": "2 C at 2.61 Å (95° apart), 5 Ge (2 at 3.01, 1 at 3.05 and 2 at 3.18 Å), 5 Mo (2 at 3.27, 2 at 3.31 and 1 at 3.45 Å) and 1 Y at 3.53 Å", "Mo": "1 C at 2.00 Å, 3 Ge (2 at 2.57 and 1 at 2.65 Å), 2 Mo at 2.69 Å and 5 Y (2 at 3.27, 2 at 3.31 and 1 at 3.45 Å)", "Ge": "3 Mo (2 at 2.57 and 1 at 2.65 Å), 1 Ge at 2.59 Å and 5 Y (2 at 3.01, 1 at 3.05 and 2 at 3.18 Å)", "C": "2 Mo at 2.00 Å (180° apart) and 4 Y at 2.61 Å [CMo₂Y₄ octahedron, angles 85 to 95°]"}, "lowest_mixture_of_other_formulas": [{"formula": "YGe", "space_group": "Cmcm", "share_of_atoms": 0.571, "formation_energy_eV_per_atom": -0.977, "structure_is_from": "the Materials Project"}, {"formula": "Mo2C", "space_group": "Pbcn", "share_of_atoms": 0.429, "formation_energy_eV_per_atom": -0.132, "structure_is_from": "the Materials Project"}], "energy_above_that_mixture_meV_per_atom": -23}, "notes_on_the_results": {"notes": ["The relaxed crystal is itself among the listed phases, one from Alexandria.", "No lower state came from starting with parallel spins.", "Its electrons could fill whole bands, but these overlap the next by at least 0.74 eV."]}, "run_times": {"relaxation_and_ground_state": ["The learned potential PET-MAD, first guess at the structure, which DFT may not use (7 atoms): 15 s on 4 vCPUs (AMD EPYC).", "r²SCAN single point, 4 runs (7 atoms): from 11 s (288 k-points, light settings) to 19 s (288 k-points, spin-polarised, light settings) on 4 vCPUs (AMD EPYC), summing to 61 s.", "r²SCAN single point (7 atoms, 756 k-points): 9 s on 16 vCPUs (AMD EPYC).", "r²SCAN relaxation (7 atoms, 288 k-points, 6 steps): 13 s on 16 vCPUs (AMD EPYC).", "r²SCAN single point with band energies (7 atoms, 360 k-points, bands at 482 k-points): 10 s on 16 vCPUs (AMD EPYC).", "Together these used 14 vCPU-minutes."]}}